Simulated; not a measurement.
{"formula": "ZrZnIn", "space_group": "Cmmm", "property": "Bader charges", "method": {"name": "r²SCAN, with Bader's analysis of the density", "program": "our DFT code", "known_error": "In our tests on over 100 crystals, our DFT code's and VASP's mean charges of an element differed by 0.01 e in the median, and by about 0.3 e at most, in perchlorates, where our DFT code's match a calculation with all the electrons."}, "notes": ["A Bader charge is not an oxidation state: in a salt it's usually smaller, and in an alloy it also counts how the atoms share the space.", "Our own script averages the atoms' charges, and gives any maximum of the density on a bond between two like atoms of a non-metal or metalloid to those atoms.", "Electrons between the atoms, as in an electride, count as an atom's unless the density has a maximum there."], "values": {"mean_charges_e": {"Zr": 1.13, "Zn": -0.47, "In": -0.67}, "mean_basin_volumes_Å3": {"Zr": 16.9, "Zn": 18.1, "In": 23.7}}, "structure": {"cell": {"a": 4.213, "b": 12.96, "c": 4.303}, "sites": [["Zr", "4i", 0, 0.3465, 0], ["Zn", "2a", 0, 0, 0], ["Zn", "2c", 0.5, 0, 0.5], ["In", "4j", 0, 0.1635, 0.5]], "relaxed_in": "r²SCAN", "starting_structure": "a calculated one from the Open Quantum Materials Database"}, "ground_state": {"method": "r²SCAN", "program": "our DFT code", "energy_above_hull_meV_per_atom": 28, "magnetic_order": "none"}, "run_times": {"this_property": ["Our DFT code, r²SCAN single point with Bader charges (6 atoms, 756 k-points): 15 s on 4 vCPUs (AMD EPYC)."]}}